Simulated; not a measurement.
{"formula": "RbTl4Br5", "space_group": "Immm", "property": "electric field gradients and quadrupole couplings", "method": {"name": "r²SCAN+rVV10", "program": "dft", "known_error": "In our tests on 74 crystals, 83 quadrupole couplings of various elements lay typically 10% from the measured ones, and within 25% four times in five, though small ones can be far off."}, "notes": ["The gradients are for atoms at rest. Vzz is the tensor's principal value of largest size. A coupling is the size of eQVzz/h, for the isotope's tabulated quadrupole moment Q (Stone, IAEA, INDC(NDS)-0833, 2021). A site's number counts its element's sites in the structure's order.", "Spin–orbit coupling is left out, which can move the gradients at and beside Tl. In our tests it moved some heavy elements' by next to nothing, and Bi's in Bi₂Se₃ by over half.", "We haven't compared a gradient at Tl1 and Tl2 with measurement, so the known error doesn't cover it.", "The remaining notes are on the crystal's structure and ground state.", "Without spin–orbit coupling, the gap in r²SCAN+rVV10 of a halide of Tl or Pb is typically about 10% too narrow.", "With spin–orbit coupling a gap in r²SCAN+rVV10 is usually too narrow, so it needn't be nearer the real one than the gap without."], "caution": "Some of these results are doubtful; see the notes after them.", "structure": {"cell": {"a": 4.703, "b": 6.643, "c": 23.504}, "sites": [["Rb", "2a", 0, 0, 0], ["Tl", "4i", 0, 0, 0.2022], ["Tl", "4i", 0, 0, 0.3995], ["Br", "2d", 0.5, 0, 0.5], ["Br", "4j", 0.5, 0, 0.1036], ["Br", "4j", 0.5, 0, 0.3015]], "relaxed_in": "r²SCAN+rVV10", "starting_structure": "a calculated one from the Alexandria database"}, "values": {"sites": {"Rb": {"Vzz_1e21_V_per_m2": 1.03, "asymmetry": 0.98, "isotope": "87Rb", "quadrupole_coupling_size_MHz": 3.31, "highest_NQR_line_MHz": 1.9}, "Tl1": {"Vzz_1e21_V_per_m2": 0.56, "asymmetry": 0.81}, "Tl2": {"Vzz_1e21_V_per_m2": -0.28, "asymmetry": 0.54}, "Br1": {"Vzz_1e21_V_per_m2": -6.16, "asymmetry": 0.01, "Vzz_axis": "along b (towards a neighbouring Rb)", "isotope": "79Br", "quadrupole_coupling_size_MHz": 46.0, "highest_NQR_line_MHz": 23.0}, "Br2": {"Vzz_1e21_V_per_m2": 3.02, "asymmetry": 0.16, "Vzz_axis": "along b (towards a neighbouring Tl)", "isotope": "79Br", "quadrupole_coupling_size_MHz": 22.5, "highest_NQR_line_MHz": 11.3}, "Br3": {"Vzz_1e21_V_per_m2": 0.23, "asymmetry": 0.87, "Vzz_axis": "along a", "isotope": "79Br", "quadrupole_coupling_size_MHz": 1.71, "highest_NQR_line_MHz": 0.96}}}, "ground_state": {"method": "r²SCAN+rVV10", "program": "dft", "energy_above_hull_meV_per_atom": 29, "magnetic_order": "none"}, "notes_on_the_results": {"notes": ["By Löwdin's projections, Br1's p orbital along the axis of Vzz holds 1.91 electrons, and the two across it 1.80 each on average; Br2's p orbital along the axis of Vzz holds 1.79 electrons, and the two across it 1.85 each on average; Br3's p orbital along the axis of Vzz holds 1.79 electrons, and the two across it 1.79 each on average. These counts move charge from anions to cations, so they compare only between sites with like neighbours, and to about 0.03 electron. In our tests an imbalance of under 0.2 electron followed the gradient poorly.", "Where the asymmetry is near 1, Vzz's sign and axis say little."]}, "run_times": {"this_property": ["r²SCAN+rVV10 single point with electric field gradients (10 atoms, 120 k-points): 39 s on 4 vCPUs (Intel Xeon).", "r²SCAN+rVV10 single point (10 atoms, 120 k-points): 47 s on 4 vCPUs (Intel Xeon).", "Together these used 5.7 vCPU-minutes."]}}